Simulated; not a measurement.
{"formula": "Ca4Ni3In16", "space_group": "P4/mmm", "property": "Bader charges", "method": {"name": "r²SCAN, with Bader's analysis of the density", "program": "our DFT code", "known_error": "In our tests on over 100 crystals, our DFT code's and VASP's mean charges of an element differed by 0.01 e in the median, and by about 0.3 e at most, in perchlorates, where our DFT code's match a calculation with all the electrons."}, "notes": ["Sites are numbered by element in the order of the structure's list, and are given only where an element's atoms differ by 0.05 e or more.", "A Bader charge is not an oxidation state: in a salt it's usually smaller, and in an alloy it also counts how the atoms share the space.", "Our own script averages the atoms' charges, and gives any maximum of the density on a bond between two like atoms of a non-metal or metalloid to those atoms.", "Electrons between the atoms, as in an electride, count as an atom's unless the density has a maximum there."], "values": {"mean_charges_e": {"Ca": 1.3, "Ni": -0.53, "In": -0.22}, "charges_of_unlike_sites_e": {"In1": -0.37, "In2": -0.5, "In3": -0.31, "In4": -0.08}, "mean_basin_volumes_Å3": {"Ca": 14.4, "Ni": 16.6, "In": 26.4}}, "structure": {"cell": {"a": 6.6, "c": 12.172}, "sites": [["Ca", "4i", 0, 0.5, 0.193], ["Ni", "1a", 0, 0, 0], ["Ni", "2e", 0, 0.5, 0.5], ["In", "2g", 0, 0, 0.212], ["In", "2h", 0.5, 0.5, 0.2003], ["In", "4j", 0.2729, 0.2729, 0], ["In", "8r", 0.2504, 0.2504, 0.3809]], "relaxed_in": "r²SCAN", "starting_structure": "a calculated one from the Alexandria database"}, "ground_state": {"method": "r²SCAN", "program": "our DFT code", "energy_above_hull_meV_per_atom": 34, "magnetic_order": "none"}, "run_times": {"this_property": ["Our DFT code, r²SCAN single point with Bader charges (23 atoms, 192 k-points): 36 s on 16 vCPUs (Intel Xeon)."]}}